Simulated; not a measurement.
{"film": "amorphous Ga–Zn oxide (Ga:Zn = 2:1)", "defect": "an oxygen vacancy", "method": "Plane-wave PAW DFT in VASP 6.6.1, with the potentials In_d, Ga_d_GW, Zn, O and H, at 450 eV, in a periodic amorphous cell of about 72 metal atoms, made self-consistent at the one k-point (¼, ¼, ¼). Each run begins with a rough one in PBEsol, which in a charged cell gives a BRMIX warning, as it starts from neutral atoms. Every run is a single point at a structure that r²SCAN relaxed in our DFT code, in a cell that a learned potential had quenched. A defect's structure is a minimum from a search about one site. It needn't be the lowest there, nor its charge the stable one. The cell has one defect for about 100 O, and a uniform background cancels any charge. Its O are matched to the perfect film's by the least movement, which also names any vacant site, and a distance from the defect is from the nearest of that site and its H. r²SCAN and LAK are meta-GGAs, and HSE06 is a screened hybrid. A shift is a core electron's binding energy, as XPS sees it, less its element's mean in the perfect cell. An initial-state shift has no hole, and is that of the depth of r²SCAN's 1s level, for the metals too. A shift with the hole comes from the cost in total energy of taking an electron from one atom's O 1s, In 3d, Ga 2p or Zn 2p shell and out of the cell, while the valence electrons relax, without spin, and the atoms and the other core electrons are held. That cost less the 1s level's depth is set against its mean over eight O, or two atoms of that metal, drawn at random from the perfect cell, and the difference is added to the initial-state shift. A defect's cell is aligned with the perfect one on the levels of the half of the atoms that lie furthest from the defect. The atoms described are any hydroxyl's O, the nearest metal to any H on metal and, where electrons are trapped, the nearby metal or pair of metals whose spheres gain most s electrons in r²SCAN. Beside an H, those must also match the metals that hold the electrons in our DFT code. If that leaves no O or no metal, the most changed one is added, which is that within 4 Å whose 1s level the defect moves most, up or down. In, Ga and Zn count as bonded to O within 2.65, 2.35 and 2.5 Å, and to H within 2.45, 2.2 and 2.25, and H to O within 1.3.", "film's_making": "The film is modelled by 8 cubic, periodic and stoichiometric cells of 168 atoms, with no surface and no hydrogen of their own. A learned potential cooled each from a melt, at 10 K/ps from 1,900 to 700 K, at no pressure. r²SCAN relaxed the cells to zero pressure, though a cube keeps a shear stress of about 1 GPa, and aged them: it put a vacancy (neutral, and +2) or a proton at each O, or a hydride beside each metal atom, relaxed, undid that and relaxed again, and kept any form that was over 0.04 eV lower with no O–O or metal–metal bond. A wider search can still find lower ones. A sputtered or ALD film isn't made so, and its structure may differ.", "known_errors": "An initial-state shift can have the wrong sign beside a defect: in our first 450 or so defects, r²SCAN's hole added 0.4 to 1.0 eV at a hydroxyl, and took 0.3 to 1.0 eV from a metal with trapped electrons, 0.2 ± 0.1 from a hydride's metal and 0.1 ± 0.2 from an O beside a vacancy. Beside a charged defect that was alone, with no free carriers, the shifts would be roughly 0.2 eV higher for each positive charge and lower for each negative one, which can be 100% of them, and that isn't added. The few drawn atoms leave the zero of the shifts with a hole unsure by about 0.04 eV, or 8% of a shift of 0.5 eV. In five defects' cells, a cutoff of 600 eV or four k-points moved r²SCAN's shifts by at most 0.01 eV, or 2% of their mean size. Between gases, such shifts were within about 5% of those of PySCF with all electrons, though each metal had only two or three gases. No larger cell was tried, and no second code has repeated a film.", "lab_check": "Against hydroxyls' measured O 1s shifts in eight crystalline hydroxides and oxyhydroxides, r²SCAN's were 14% (0.16 eV) off on average, mostly too small, which passes our bar of 25%. LAK's and HSE06's were 12% off. In amorphous InGaZnO₄, ZnGa₂O₄ and ZnAl₂O₄, seven separations of O 1s from a metal's line, less the same in that metal's own oxide, were 92% (0.23 eV) off in r²SCAN, which misses that bar, though the sources themselves scatter by 0.1 to 0.3 eV. The shifts of metal–metal bonds in GaSe and InSe had the right sign and were 33% too small, but are too few for a test. No shift at a vacancy or a hydride was checked.", "series": "XPS shifts: oxygen vacancies in amorphous Ga–Zn oxide (Ga:Zn = 2:1)", "cell": {"name": "cell 8, site 77", "atoms_with_no_defect": "Ga48 Zn24 O96", "side_Å": 12.94, "film's_density_g/cm³": 5.08}, "charge": "+2", "metals_about_the_vacant_site_in_the_perfect_film": "Ga2Zn", "atoms_within_4_Å_of_the_defect_or_described_below,_by_their_numbers_in_this_cell,_xyz_in_Å": "the vacant site: 0.00 0.00 0.00; Zn 59: 2.25 0.44 -1.26; O 161: -0.83 -1.15 -2.58; O 164: 1.06 1.50 -2.35; Zn 54: 1.12 -2.04 1.91; O 130: -0.71 -2.32 1.85; Ga 22: -0.46 0.58 -2.96; O 118: -2.88 -0.02 1.06; O 124: 3.02 0.81 0.40; Ga 3: -1.95 -0.97 2.34; O 115: -1.37 2.83 0.57; O 92: 1.45 -0.56 3.08; O 162: -1.88 1.63 -2.42; Ga 42: -2.88 1.85 1.02; O 89: 2.82 -1.33 -1.76; Ga 7: -1.90 -2.46 -1.83; Zn 51: 2.83 0.51 2.35; Zn 64: -1.26 3.26 -1.30; O 86: -1.25 0.17 3.59; O 144: -0.61 -3.60 -1.21; O 158: 2.85 -2.33 1.26; O 150: -3.09 -2.34 -0.43", "atoms": [{"line": "O 1s of atom 164", "is": "the most changed O within 4 Å", "neighbours_(and_how_many_O_each_metal_has)": "Ga at 1.88 Å (4 O), Ga at 1.91 Å (4 O), Zn at 1.93 Å (3 O)", "from_the_defect_Å": 2.98, "in_the_perfect_film": "Ga at 1.87 Å (4 O), Ga at 1.91 Å (4 O), Zn at 2.02 Å (4 O)", "moved_from_there_Å": 0.26, "initial-state_shift_in_r²SCAN_eV": 0.96, "of_which_the_change_from_the_perfect_film_eV": 0.69, "shift_with_the_hole_eV": {"r²SCAN": 0.86, "LAK": 0.87, "HSE06": 0.92}}, {"line": "Zn 2p of atom 59", "is": "the most changed metal within 4 Å", "neighbours": "O at 1.87, 1.92 and 1.93 Å; nearest metal Ga at 3.01 Å", "from_the_defect_Å": 2.61, "in_the_perfect_film": "O at 1.88, 2.00, 2.02 and 2.09 Å; nearest metal Ga at 2.72 Å", "moved_from_there_Å": 0.56, "initial-state_shift_in_r²SCAN_eV": 1.05, "of_which_the_change_from_the_perfect_film_eV": 0.91, "shift_with_the_hole_eV": {"r²SCAN": 1.02, "LAK": 1.01, "HSE06": 1.12}}], "other_atoms_within_4_Å": {"columns": "the atom (and its neighbours), its distance from the defect in Å, its initial-state shift in r²SCAN, and the change in that from the perfect film, in eV", "rows": ["O 161 (Ga2Zn) 2.95 0.28 0.25", "Zn 54 (3 O) 3.02 0.53 -0.24", "O 130 (Ga2Zn) 3.05 0.25 -0.16", "Ga 22 (4 O) 3.05 0.92 0.83", "O 118 (Ga3) 3.07 0.82 0.44", "O 124 (GaZn2) 3.15 -0.18 0.25", "Ga 3 (4 O) 3.20 0.38 0.04", "O 115 (Ga2Zn) 3.20 1.05 0.29", "O 92 (GaZn2) 3.45 -0.74 -0.03", "O 162 (Ga2Zn) 3.47 0.55 0.28", "Ga 42 (4 O) 3.57 0.59 0.30", "O 89 (Ga2Zn) 3.58 0.49 0.25", "Ga 7 (4 O) 3.61 0.01 0.20", "Zn 51 (4 O) 3.71 -0.47 -0.03", "Zn 64 (4 O) 3.73 0.55 0.16", "O 86 (Ga3) 3.81 0.18 0.31", "O 144 (Ga2Zn) 3.85 -0.12 0.02", "O 158 (Ga2Zn) 3.89 0.19 -0.06", "O 150 (Ga3) 3.90 0.15 0.18"]}, "initial-state_shifts_in_r²SCAN_of_the_cell's_95_O": {"mean_change_from_the_perfect_film_of_the_13_within_4_Å_eV": 0.21, "greatest_eV": {"here": 1.05, "at_the_same_sites_in_the_perfect_film": 0.85}, "number_over_+0.8_eV": {"here": 5, "at_the_same_sites_in_the_perfect_film": 1}}, "rough_addition_to_the_shifts_beside_the_defect_if_it_were_alone,_with_no_background_or_free_carriers,_as_a_point_charge_in_the_film's_calculated_static_permittivity_eV": 0.5, "mean_seconds_for_one_hole_on_16_vCPUs,_with_the_last_two_starting_from_r²SCAN's_orbitals": {"the start in PBEsol": 276, "r²SCAN": 348, "LAK": 365, "HSE06": 2834}, "run_times": ["r²SCAN ground state, with core levels and field gradients, in VASP, 2 runs (167 to 168 atoms): 502 to 736 s each on 16 vCPUs (AMD EPYC, Intel Xeon).", "single points with a core hole in r²SCAN, then LAK, then HSE06, in VASP, 2 runs (167 atoms): 3,465 to 4,184 s each on 16 vCPUs (AMD EPYC).", "LAK ground state, with core levels and field gradients, in VASP (167 atoms): 697 s on 16 vCPUs (AMD EPYC).", "HSE06 ground state, with core levels and field gradients, in VASP (167 atoms): 2,904 s on 16 vCPUs (Intel Xeon)."]}